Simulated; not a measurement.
{"formula": "La2PtAu3Zn4", "space_group": "P-4m2", "property": "Bader charges", "method": {"name": "r²SCAN, with Bader's analysis of the density", "program": "our DFT code", "known_error": "In our tests on over 100 crystals, our DFT code's and VASP's mean charges of an element differed by 0.01 e in the median, and by about 0.3 e at most, in perchlorates, where our DFT code's match a calculation with all the electrons."}, "notes": ["Sites are numbered by element in the order of the structure's list, and are given only where an element's atoms differ by 0.05 e or more.", "A Bader charge is not an oxidation state: in a salt it's usually smaller, and in an alloy it also counts how the atoms share the space.", "Our own script averages the atoms' charges, and gives any maximum of the density on a bond between two like atoms of a non-metal or metalloid to those atoms.", "Electrons between the atoms, as in an electride, count as an atom's unless the density has a maximum there.", "The values leave out spin–orbit coupling."], "structure": {"cell": {"a": 4.535, "c": 9.922}, "sites": [["La", "2g", 0, 0.5, 0.2406], ["Pt", "1a", 0, 0, 0], ["Au", "1b", 0.5, 0.5, 0], ["Au", "2g", 0, 0.5, 0.6272], ["Zn", "1c", 0.5, 0.5, 0.5], ["Zn", "1d", 0, 0, 0.5], ["Zn", "2g", 0, 0.5, 0.8805]], "relaxed_in": "r²SCAN", "starting_structure": "a calculated one from the Alexandria database"}, "values": {"mean_charges_e": {"La": 1.68, "Pt": -1.1, "Au": -1.11, "Zn": 0.27}, "charges_of_unlike_sites_e": {"Au1": -0.88, "Au2": -1.22, "Zn1": 0.22, "Zn2": 0.22, "Zn3": 0.32}, "mean_basin_volumes_Å3": {"La": 22.5, "Pt": 24.1, "Au": 25.8, "Zn": 14.4}}, "ground_state": {"method": "r²SCAN", "program": "our DFT code", "energy_above_hull_meV_per_atom": 43, "magnetic_order": "none"}, "run_times": {"this_property": ["Our DFT code, r²SCAN single point with Bader charges (10 atoms, 432 k-points): 48 s on 4 vCPUs (AMD EPYC)."]}}